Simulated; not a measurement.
{"formula": "MgAuSn", "space_group": "F-43m", "property": "phonon-limited electrical resistivity", "method": {"name": "Harmonic phonons and their coupling to the electrons by linear response in PBEsol, with spin–orbit coupling, and then the Boltzmann equation, whose result our own script scales to the converged plasma energy", "program": "dft", "known_error": "In our tests on 16 heavy metals it gave 0.6 to 1.3 times the measured resistivities, and typically 0.85 times."}, "notes": ["The mesh of phonons stands for a supercell 14 Å wide. The electrons' smearing of 0.4 eV, with which the phonons were calculated, can hide a weak charge-density wave. For the sums over the Fermi surface, the phonons and their coupling were interpolated onto a much denser mesh.", "The wire is a square one along an edge of the cubic cell, whose walls scatter every electron diffusely. Wires in other directions may differ: in our two tests on cubic metals, they gave up to 7% more in NiAl, and about twice as much in ReO₃.", "In our tests on 19 superconductors, which were without spin–orbit coupling, λ in PBEsol missed the value inferred from experiment by a factor of 1.4 on average.", "It's in PBEsol since the DFT code's linear response in r²SCAN doesn't take spin–orbit coupling."], "caution": "Some of these results are doubtful; see the notes after them.", "structure": {"cell": {"a": 6.439}, "sites": [["Mg", "4a", 0, 0, 0], ["Au", "4c", 0.25, 0.25, 0.25], ["Sn", "4b", 0.5, 0.5, 0.5]], "relaxed_in": "r²SCAN", "starting_structure": "a measured one from the Crystallography Open Database"}, "values": {"resistivity_300K_microohm_cm": 8.4, "resistivity_rise_300K_percent_per_K": 0.35, "resistivity_77K_microohm_cm": 1.5, "resistivity_of_8nm_wire_along_best_of_three_axes_300K_microohm_cm": 21, "current_weighted_mean_free_path_300K_nm": 16, "drude_lifetime_300K_fs": 15, "electronic_thermal_conductivity_by_wiedemann_franz_300K_W_per_m_K": 87, "plasma_energy_eV": 6.3, "root_mean_square_fermi_speed_1e6_m_per_s": 0.98, "states_of_both_spins_at_fermi_level_per_eV_per_atom": 0.34, "electron_phonon_coupling_lambda": 0.3, "transport_electron_phonon_coupling": 0.29, "phonon_energy_below_which_half_of_the_transport_coupling_lies_meV": 14, "phonon_energy_below_which_half_of_the_resistivity_at_77K_lies_meV": 10}, "ground_state": {"method": "r²SCAN", "program": "dft", "energy_above_hull_meV_per_atom": 0, "magnetic_order": "none"}, "notes_on_the_results": {"notes": ["The values aren't for the structure given, but for the one to which it relaxes again in PBEsol without spin–orbit coupling, where its volume is 0.9% smaller.", "In μΩ cm, the resistivity is 1207 times the transport coupling, λ_tr, over the square of the plasma energy in eV, times 0.97 for how fully 300 K excites the phonons, and times 0.99 for the rest: the current favours the states that scatter least, and the bands change within kT of the Fermi level. The rise with temperature and the value at 77 K are by Ziman's formula, which at 77 K lay 10 to 80% above the full Boltzmann equation in our tests.", "The mean free path isn't scaled to the converged plasma energy, and its convergence with the mesh for the Fermi surface wasn't checked. With an eighth of the points on the mesh for the Fermi surface, the resistivity comes out 3% lower, and the wire's differs by 3%. The full mesh's density of states is within 3% of the converged one. The phonons' own mesh wasn't refined. The phonons were calculated directly at none of the wavevectors that would double the primitive cell, so an instability there could be missed."]}, "run_times": {"this_property": ["PBEsol single point (3 atoms, 5×5×5 k-mesh): 5 s on 4 vCPUs (AMD EPYC).", "PBEsol relaxation, 2 runs (3 atoms): 8 s (8×8×8 k-mesh, 5 steps) and 10 s (15×15×15 k-mesh, 4 steps) on 4 vCPUs (AMD EPYC).", "PBEsol+SOC DFPT electron–phonon coupling with its ground state, Boltzmann resistivity and Eliashberg equations (3 atoms, 9×9×9 k-mesh, 3×3×3 q-mesh, 26×26×26 fine k- and q-mesh): 15 min on 60 vCPUs (Intel Xeon).", "Together these used 15 vCPU-hours."]}}